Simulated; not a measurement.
{"material": "amorphous SiO₂/largely crystalline HfO₂ with an oxide layer of Ag", "family": "dipole layers between amorphous silica and largely crystalline hafnia", "design": {"dopant": "Ag", "codopant": null, "share": 50}, "added_cations_1e14_per_cm2": {"Ag": 7.26}, "method": "Learned potentials made this structure. NEP89 quenched the two films, and PET-MAD relaxed them, and then, with every mass set to 25 u, melted the middle of the stack at 5000 K, held it at 3200 K for 4.5 ps, cooled it to 1400 K in 9 ps and then to 100 K, and relaxed it. r²SCAN at 500 eV (PAW, Γ point, dipole correction) then relaxed it for up to 12 steps, towards 0.12 eV/Å. Atoms tagged 0 stayed where the potentials put them, and those tagged 2 moved as one body. The undoped stacks' and crystalline oxides' values were calculated beforehand in the DFT code, with the same PAW files. A threshold shift is the vacuum step of a blank, which is the same stack with a layer of HfO₂, less this stack's.", "check_against_measurements": "This method missed its check: for six elements, differences between mean shifts were 0.32 V off, where 0.25 was allowed and predicting no change gives 0.44. That supports a large change's direction, and not its size. The other quantities are unchecked. No measured shift was compared for Ag.", "limits": "There is no silicon channel, gate metal or fixed charge, and the layer was put at the interface by hand. The potentials have no explicit long-range electrostatics. PET-MAD's energies favour large dipoles more than r²SCAN's do, so it probably exaggerates differences between layers. The slab's free faces can set its gap. The melt's height is fixed by an assumed volume for each oxide, which the added thickness mostly repeats.", "note": "This is one small glass. Its step scatters from glass to glass by 0.6 to 1.2 V, depending on the layer, so only the mean of many is a prediction. A state's shares are as the DFT code divides it among the atoms, and another division would give other shares.", "zero_of_the_shifts": "The blank only adds HfO₂ to HfO₂, which should shift nothing, yet its vacuum step lies 0.26 ± 0.05 V from that of the stack with no layer, for an unknown cause. So the zero of these shifts is unsure by about that much, and those from the blank were mostly more negative than the measured ones.", "threshold_shift_of_all_cells_V": {"mean": -0.943, "standard_error": 0.082, "cells": 121, "mean_from_the_stack_with_no_layer": -0.669}, "r2SCAN": {"vacuum_step_hafnia_less_silica_eV": -0.38, "slab_gap_eV": 1.482, "highest_filled_state_shares": {"O": 0.5, "Si": 0.01, "Hf": 0.02, "Ag": 0.48}, "lowest_empty_state_shares": {"O": 0.34, "Si": 0.02, "Hf": 0.04, "Ag": 0.6}, "threshold_shift_V": -0.765, "largest_force_left_eV_per_angstrom": 0.624, "dopants": {"Ag": {"effective_coordination_number": 3.06, "oxygen_bond_angstrom": 2.328, "share_of_its_oxygens_on_Si": 0.53, "share_of_its_oxygens_on_Hf": 0.47}}, "Si_O_Si_bridges": 45, "oxygens_on_one_Si": 6, "O_O_bonds": 0}, "structure_from_the_learned_potentials": {"cell_angstrom": [10.5, 10.5, 28.0], "elements": "O O O O O O O O O Si O O Si Si O Si Si Si O O O O O O O Si O O O O O Si O O O O O O O O O O Si Si Si O Si O O O Si O O O Si Si O O Si Si Si O Si O Si Si O O Si O Si Si O Hf O O Hf Hf Hf O O Hf Hf O O O O Hf O O O O Hf Hf Hf Hf Hf O O O O Hf Hf O O O Hf O Hf O O O Hf Hf O O Hf O O Hf O Hf O O O Hf Hf O O O O O O Hf O O O O O O O O O O Ag Ag Ag Ag Ag Ag O O Ag O Ag O", "tags": "011011101101010001010010001001110010000111001101111111010001000001001111211122121221111211221111112221122222122211212222221212211111221222121111111111111111", "positions_angstrom": [[2.528, 2.356, 7.665], [2.739, 8.231, 10.753], [10.033, 0.436, 10.567], [9.384, 2.866, 5.392], [0.754, 1.933, 12.679], [9.477, 2.908, 11.177], [1.138, 9.496, 12.527], [5.701, 1.542, 8.05], [5.306, 1.516, 10.583], [1.771, 8.484, 9.493], [9.777, 0.232, 5.662], [0.198, 8.322, 9.856], [1.121, 2.605, 8.439], [10.135, 8.937, 13.003], [4.651, 5.591, 5.123], [5.046, 5.304, 8.277], [5.757, 1.38, 6.438], [10.429, 9.883, 9.405], [10.267, 6.33, 7.478], [8.968, 10.015, 13.495], [6.161, 8.542, 7.78], [0.676, 4.146, 8.283], [3.223, 7.948, 13.287], [8.3, 8.687, 6.111], [2.06, 7.514, 8.263], [2.782, 2.344, 6.047], [3.758, 10.275, 12.021], [6.246, 7.569, 5.337], [6.214, 5.723, 7.245], [9.356, 8.217, 11.779], [1.561, 10.061, 9.029], [8.296, 3.681, 10.417], [2.756, 3.814, 5.359], [6.211, 10.37, 5.963], [6.377, 0.162, 12.554], [10.495, 1.789, 7.598], [9.468, 9.701, 8.117], [2.093, 6.323, 5.954], [4.251, 1.66, 5.824], [5.438, 9.342, 10.235], [1.259, 2.261, 10.006], [7.272, 7.561, 10.25], [6.706, 8.83, 6.283], [8.045, 3.649, 5.979], [2.697, 9.026, 12.213], [6.91, 9.769, 15.15], [3.29, 5.213, 5.941], [8.152, 6.061, 12.411], [7.539, 2.629, 9.445], [5.006, 6.694, 9.254], [5.248, 0.064, 11.36], [5.325, 3.974, 9.197], [7.002, 8.278, 12.884], [7.132, 4.009, 11.475], [1.117, 7.121, 6.992], [7.301, 9.733, 13.599], [1.428, 1.684, 5.398], [7.371, 4.934, 5.151], [9.78, 4.975, 8.244], [0.194, 1.838, 11.168], [6.162, 5.963, 5.64], [6.855, 2.518, 6.002], [9.676, 9.382, 6.546], [8.59, 4.231, 7.419], [10.389, 1.69, 5.966], [5.998, 8.08, 9.349], [3.717, 4.89, 7.471], [0.492, 8.458, 6.301], [7.916, 7.524, 11.771], [9.038, 4.971, 9.704], [5.924, 2.433, 9.369], [7.115, 4.872, 12.869], [3.45, 9.13, 22.877], [3.399, 4.295, 17.336], [10.433, 2.833, 19.062], [5.224, 5.566, 17.233], [1.701, 2.73, 22.447], [1.702, 7.978, 22.445], [10.436, 4.264, 17.646], [6.953, 6.689, 22.814], [3.456, 2.836, 18.807], [3.45, 5.314, 21.347], [5.202, 7.978, 22.446], [3.452, 0.334, 19.225], [8.696, 3.167, 17.211], [1.68, 8.363, 17.158], [6.978, 5.589, 19.197], [10.455, 0.065, 21.346], [1.696, 0.317, 17.261], [10.478, 7.825, 14.135], [10.449, 3.88, 22.871], [5.2, 9.445, 21.058], [1.698, 1.733, 18.71], [5.22, 1.707, 18.695], [5.18, 6.981, 18.669], [10.427, 9.594, 17.612], [6.948, 4.304, 17.615], [5.094, 8.377, 17.124], [10.452, 6.691, 22.813], [3.453, 1.44, 22.82], [1.702, 4.194, 21.055], [6.908, 9.594, 17.223], [3.463, 9.578, 17.63], [8.704, 9.449, 21.054], [1.704, 1.467, 20.865], [8.705, 6.72, 20.859], [8.701, 2.728, 22.44], [10.452, 9.132, 22.871], [8.667, 1.696, 18.716], [6.949, 3.878, 22.866], [5.198, 1.466, 20.859], [6.953, 1.439, 22.81], [8.666, 7.041, 18.724], [1.708, 6.92, 18.727], [5.201, 6.717, 20.862], [8.784, 0.364, 17.215], [5.2, 2.728, 22.44], [8.701, 4.197, 21.052], [8.707, 1.469, 20.858], [10.451, 5.314, 21.345], [1.704, 6.716, 20.862], [6.952, 0.062, 21.344], [10.445, 0.314, 19.216], [3.452, 3.881, 22.873], [8.763, 8.396, 17.107], [6.95, 5.314, 21.345], [3.452, 0.063, 21.351], [10.438, 5.563, 19.203], [1.565, 3.109, 17.162], [5.109, 0.349, 17.22], [10.453, 8.102, 18.998], [5.313, 3.09, 17.109], [1.704, 9.442, 21.053], [8.703, 7.981, 22.442], [6.946, 0.328, 19.078], [3.451, 6.689, 22.817], [10.452, 1.439, 22.817], [5.199, 4.195, 21.051], [3.423, 8.106, 19.017], [6.952, 9.13, 22.87], [6.942, 2.875, 19.04], [3.406, 5.566, 19.118], [8.675, 5.643, 17.201], [1.624, 5.592, 17.199], [4.615, 6.343, 11.53], [3.413, 5.871, 14.071], [9.189, 6.729, 15.42], [0.627, 5.59, 13.892], [2.228, 8.104, 15.168], [1.99, 3.121, 13.968], [5.615, 5.336, 13.182], [7.739, 4.066, 14.134], [9.607, 3.078, 13.78], [6.932, 8.111, 18.796], [5.636, 3.524, 14.9], [3.346, 4.098, 15.236]]}, "structure_after_r2SCAN": {"cell_angstrom": [10.5, 10.5, 28.0], "elements": "O O O O O O O O O Si O O Si Si O Si Si Si O O O O O O O Si O O O O O Si O O O O O O O O O O Si Si Si O Si O O O Si O O O Si Si O O Si Si Si O Si O Si Si O O Si O Si Si O Hf O O Hf Hf Hf O O Hf Hf O O O O Hf O O O O Hf Hf Hf Hf Hf O O O O Hf Hf O O O Hf O Hf O O O Hf Hf O O Hf O O Hf O Hf O O O Hf Hf O O O O O O Hf O O O O O O O O O O Ag Ag Ag Ag Ag Ag O O Ag O Ag O", "tags": "011011101101010001010010001001110010000111001101111111010001000001001111211122121221111211221111112221122222122211212222221212211111221222121111111111111111", "positions_angstrom": [[2.528, 2.356, 7.665], [2.687, 8.184, 10.76], [9.932, 0.431, 10.512], [9.384, 2.866, 5.392], [0.726, 1.654, 12.637], [9.489, 2.915, 11.261], [1.021, 9.444, 12.419], [5.701, 1.542, 8.05], [5.242, 1.591, 10.502], [1.725, 8.456, 9.499], [9.777, 0.232, 5.662], [0.147, 8.303, 9.851], [1.121, 2.605, 8.439], [10.005, 8.981, 12.988], [4.651, 5.591, 5.123], [5.046, 5.304, 8.277], [5.757, 1.38, 6.438], [10.405, 9.87, 9.405], [10.267, 6.33, 7.478], [8.776, 10.091, 13.173], [6.161, 8.542, 7.78], [0.676, 4.146, 8.283], [3.386, 8.342, 13.238], [8.3, 8.687, 6.111], [2.06, 7.514, 8.263], [2.782, 2.344, 6.047], [3.55, 10.46, 11.709], [6.246, 7.569, 5.337], [6.214, 5.723, 7.245], [9.37, 7.964, 11.871], [1.539, 10.041, 9.065], [8.317, 3.644, 10.443], [2.756, 3.814, 5.359], [6.211, 10.37, 5.963], [6.168, 0.253, 12.451], [10.495, 1.789, 7.598], [9.468, 9.701, 8.117], [2.093, 6.323, 5.954], [4.251, 1.66, 5.824], [5.389, 9.338, 10.183], [1.207, 2.236, 9.997], [7.302, 7.533, 10.131], [6.706, 8.83, 6.283], [8.045, 3.649, 5.979], [2.622, 9.175, 12.119], [6.722, 9.655, 14.894], [3.29, 5.213, 5.941], [7.863, 6.031, 12.433], [7.579, 2.609, 9.43], [4.976, 6.694, 9.233], [5.109, 0.128, 11.211], [5.373, 3.992, 9.174], [6.841, 8.343, 12.584], [7.12, 3.893, 11.486], [1.117, 7.121, 6.992], [7.142, 9.76, 13.359], [1.428, 1.684, 5.398], [7.371, 4.934, 5.151], [9.78, 4.975, 8.244], [0.148, 1.782, 11.164], [6.162, 5.963, 5.64], [6.855, 2.518, 6.002], [9.676, 9.382, 6.546], [8.59, 4.231, 7.419], [10.389, 1.69, 5.966], [5.971, 8.062, 9.328], [3.717, 4.89, 7.471], [0.492, 8.458, 6.301], [7.846, 7.464, 11.684], [9.048, 4.941, 9.717], [5.958, 2.461, 9.338], [6.866, 4.792, 12.826], [3.207, 8.806, 22.436], [3.199, 3.973, 17.001], [10.201, 2.505, 18.633], [5.016, 5.285, 16.714], [1.458, 2.406, 22.006], [1.459, 7.655, 22.003], [10.21, 3.931, 17.251], [6.71, 6.365, 22.372], [3.228, 2.497, 18.426], [3.207, 4.991, 20.905], [4.958, 7.654, 22.004], [3.197, 0.017, 18.802], [8.513, 2.812, 16.725], [1.461, 8.026, 16.794], [6.74, 5.232, 18.696], [10.212, -0.259, 20.905], [1.48, -0.02, 16.797], [10.274, 8.2, 14.388], [10.206, 3.556, 22.429], [4.957, 9.121, 20.616], [1.46, 1.376, 18.267], [4.984, 1.405, 18.271], [4.976, 6.65, 18.233], [10.18, 9.233, 17.13], [6.753, 3.978, 17.062], [4.886, 8.044, 16.697], [10.209, 6.367, 22.372], [3.21, 1.116, 22.378], [1.459, 3.87, 20.614], [6.705, 9.284, 16.903], [3.26, 9.248, 17.247], [8.46, 9.125, 20.612], [1.46, 1.143, 20.424], [8.462, 6.396, 20.418], [8.458, 2.404, 21.999], [10.209, 8.808, 22.43], [8.454, 1.372, 18.278], [6.705, 3.554, 22.425], [4.955, 1.142, 20.418], [6.709, 1.115, 22.369], [8.43, 6.691, 18.282], [1.459, 6.634, 18.339], [4.958, 6.393, 20.42], [8.552, 0.028, 16.81], [4.956, 2.404, 21.999], [8.458, 3.873, 20.611], [8.464, 1.145, 20.416], [10.208, 4.99, 20.904], [1.461, 6.392, 20.42], [6.708, -0.262, 20.903], [10.229, -0.019, 18.75], [3.208, 3.557, 22.432], [8.482, 8.041, 16.7], [6.707, 4.99, 20.904], [3.208, -0.261, 20.909], [10.188, 5.249, 18.79], [1.372, 2.799, 16.757], [4.865, 0.034, 16.837], [10.201, 7.781, 18.555], [5.023, 2.803, 16.64], [1.461, 9.119, 20.612], [8.46, 7.657, 22.0], [6.719, 0.016, 18.671], [3.208, 6.365, 22.376], [10.209, 1.115, 22.376], [4.956, 3.871, 20.609], [3.222, 7.769, 18.616], [6.709, 8.806, 22.429], [6.719, 2.559, 18.495], [3.194, 5.236, 18.668], [8.502, 5.303, 16.754], [1.339, 5.298, 16.842], [4.162, 6.465, 11.555], [4.064, 6.306, 14.525], [9.008, 6.305, 14.808], [1.158, 5.727, 14.551], [2.107, 8.26, 14.822], [1.77, 2.98, 13.752], [5.299, 5.126, 12.895], [7.398, 4.133, 14.214], [9.479, 3.316, 13.984], [6.692, 7.78, 18.434], [4.97, 3.136, 14.333], [2.936, 4.194, 14.91]]}, "run_times": ["melt and quench of 2 cells with the learned potential PET-MAD, 64 runs (156 atoms): 2,082 to 5,046 s each on 4 vCPUs (AMD EPYC, Intel Xeon).", "r²SCAN relaxation, 124 runs (156 atoms): 103 to 966 s each on 16 vCPUs (AMD EPYC, Intel Xeon).", "HSE06 single point, 4 runs (156 atoms): 426 to 676 s each on 16 vCPUs (AMD EPYC, Intel Xeon)."]}